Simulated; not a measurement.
{"formula": "Zr5Pb3Ge", "space_group": "P6_3/mcm", "property": "Bader charges", "method": {"name": "r²SCAN, with Bader's analysis of the density", "program": "our DFT code", "known_error": "In our tests on over 100 crystals, our DFT code's and VASP's mean charges of an element differed by 0.01 e in the median, and by about 0.3 e at most, in perchlorates, where our DFT code's match a calculation with all the electrons."}, "notes": ["Sites are numbered by element in the order of the structure's list, and are given only where an element's atoms differ by 0.05 e or more.", "A Bader charge is not an oxidation state: in a salt it's usually smaller, and in an alloy it also counts how the atoms share the space.", "Our own script averages the atoms' charges, and gives any maximum of the density on a bond between two like atoms of a non-metal or metalloid to those atoms.", "Electrons between the atoms, as in an electride, count as an atom's unless the density has a maximum there.", "The values leave out spin–orbit coupling."], "values": {"mean_charges_e": {"Zr": 1.18, "Pb": -1.49, "Ge": -1.41}, "charges_of_unlike_sites_e": {"Zr1": 0.96, "Zr2": 1.32}, "mean_basin_volumes_Å3": {"Zr": 17.2, "Pb": 30.5, "Ge": 22.4}}, "structure": {"cell": {"a": 8.802, "c": 5.958}, "sites": [["Zr", "4d", "1/3", "2/3", 0], ["Zr", "6g", 0.2597, 0, 0.25], ["Pb", "6g", 0.6071, 0, 0.25], ["Ge", "2b", 0, 0, 0]], "relaxed_in": "r²SCAN", "starting_structure": "a calculated one from the Open Quantum Materials Database"}, "ground_state": {"method": "r²SCAN", "program": "our DFT code", "energy_above_hull_meV_per_atom": 0, "magnetic_order": "none"}, "run_times": {"this_property": ["Our DFT code, r²SCAN single point with Bader charges (18 atoms, 324 k-points): 19 s on 16 vCPUs (AMD EPYC)."]}}